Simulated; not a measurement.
{"formula": "VNiGe", "space_group": "Pnma", "property": "electron–phonon coupling and superconductivity", "method": {"name": "An attempt at harmonic phonons and their coupling to the electrons by linear response in r²SCAN, without spin–orbit coupling, and then at the isotropic Eliashberg equations, with an assumed μ* of 0.13, the conventional value (arXiv:cond-mat/9604124), which we take at the phonons' root mean square energy", "program": "dft", "known_error": "In our tests on 39 superconductors it gave 0.3 to 5.5 times the measured transition temperature, and typically 1.3 times, on 20 its λ was typically 1.5 times the value inferred from experiment, and a few metals that hardly superconduct, or don't, got transitions of up to 12 K."}, "notes": ["The DFT code relaxed the crystal again in r²SCAN, where its volume is 2.8% smaller, its cell's proportions change by 9% and its atoms move by up to 0.21 Å. Linear response gave its harmonic phonons and their coupling to the electrons, on a mesh that stands for a supercell 12 Å wide. The electrons' smearing of 0.4 eV, with which the phonons were calculated, can hide a weak charge-density wave. For the sums over the Fermi surface, the phonons and their coupling were interpolated onto a much denser mesh.", "With an eighth of the points on the mesh for the Fermi surface, λ comes out within 1%, and the transition within 0.1 K. The full mesh's density of states is within 3% of the converged one. The phonons' own mesh wasn't refined. At q = (0, 0, 0.5), q = (0, 0.5, 0.5), q = (0.5, 0, 0) and q = (0.5, 0.5, 0) in the reciprocal axes of the cell that is given, where a distortion would double the primitive cell, the phonons are merely interpolated, so an instability there could be missed.", "Spin fluctuations are left out, and if they are strong here they would lower the transition, or remove it.", "In our test, V and two compounds of Ni got three to five times their measured transitions, and other crystals that are rich in V, Cr or Ni may too.", "The remaining notes are on the crystal's structure and ground state.", "r²SCAN can give a metal moments that are too large, or that the real one lacks, and can choose the wrong order.", "r²SCAN's large moments on V made several metals' volumes over 5% too large in our tests."], "values": {"electron_phonon_coupling_lambda": null, "superconducting_temperature_K": null}, "structure": {"cell": {"a": 5.991, "b": 3.771, "c": 6.994}, "sites": [["V", "4c", 0.0259, 0.25, 0.1859], ["Ni", "4c", 0.1452, 0.25, 0.5587], ["Ge", "4c", 0.2586, 0.25, 0.8778]], "relaxed_in": "r²SCAN", "starting_structure": "a calculated one from the Materials Project"}, "ground_state": {"method": "r²SCAN", "program": "dft", "energy_above_hull_meV_per_atom": 0, "magnetic_order": "antiferromagnetic"}, "notes_on_the_results": {"notes": ["No value is given. The ground state has moments, which a run in PBEsol didn't keep, and this calculation is of the crystal without them.", "The run for the linear response has 6.3 times as many states at the Fermi level as the ground state's, so its coupling could be that of another state. Relaxed again, its volume is 2.8% smaller, its cell's proportions change by 9% and its atoms move by up to 0.21 Å. The run's numbers follow all the same. They may be far off.", "Coupling: λ = 0.47, with 0.94 states per eV per atom at r²SCAN's Fermi level. The density of states is averaged over much less than 0.1 eV, and a mean over that range differs from it. The phonons that couple have a logarithmic mean of 18.3 meV and a root mean square of 21.8 meV, so λ⟨ω²⟩ = 223 meV². That product goes inversely as the mass of the atoms that move, so it weighs light atoms most, and compares the strength of scattering only between crystals of like masses. The highest phonon is 40.8 meV.", "Phonons under 19.6 meV give half of λ. By wavevector, the 44% of the zone that couples most strongly gives half. The three lowest of the 36 branches give 20%. By the atoms that move, V gives 0.16, Ni gives 0.15 and Ge gives 0.15.", "Transition: the isotropic Eliashberg equations give 0.94 K with an assumed repulsion of μ* = 0.13 at the phonons' root mean square energy, 1.8 K with 0.10 and 0.43 K with 0.16. McMillan's formula gives 1.1 K, and Allen and Dynes's 1.1 K.", "The anisotropic equations, which let the gap vary over the Fermi surface as it can in a clean crystal, and follow the density of states away from the Fermi level, give 1.1 K. At a quarter of that temperature, the middle 90% of the states at the Fermi level have gaps of 0.15 to 0.20 meV, a spread of 32% of their mean.", "The coupling makes the electrons 1 + λ = 1.47 times as heavy, and with that their heat capacity over the temperature is γ = 9.76 mJ/(mol K²) per formula unit. The bands alone give a plasma energy of E = 2.3 eV and a Fermi speed of v = 0.16 × 10⁶ m/s, in the mean over directions. Without defects, the London penetration depth is then ħc√(1 + λ)/E = 106 nm. Mitrović's fit gives a superconducting gap of Δ = 0.144 meV for the isotropic transition, and so a coherence length of ħv/(πΔ(1 + λ)) = 163 nm."]}, "run_times": {"this_property": ["r²SCAN single point, 2 runs (12 atoms): 8 s (60 k-points) and 14 s (588 k-points) on 4 vCPUs.", "r²SCAN relaxation, 2 runs (12 atoms): 13 s (270 k-points, 2 steps) and 27 s (240 k-points, 9 steps) on 4 vCPUs (Intel Xeon 6975P-C).", "r²SCAN DFPT electron–phonon coupling with its ground state, Boltzmann resistivity and Eliashberg equations (12 atoms, 216 k-points, 8-point q-mesh, 4,096-point fine k- and q-mesh): 56 min on 60 vCPUs (Intel Xeon).", "Together these used 56 vCPU-hours."]}}